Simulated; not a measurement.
{"formula": "Cs3Ac2NpTe6", "space_group": "C2/m", "property": "electric field gradients and quadrupole couplings", "method": {"name": "r²SCAN+rVV10", "program": "dft", "known_error": "In our tests on 74 crystals, none a known magnet or with a U, 83 quadrupole couplings lay typically 10% from the measured ones, but small ones can be far off, and in four salts with nearly degenerate d orbitals Fe's Mössbauer splittings were mostly 1.6 to 3 times too large."}, "notes": ["The gradients are for atoms at rest. Vzz is the tensor's principal value of largest size. A coupling is the size of eQVzz/h, for the isotope's tabulated quadrupole moment Q (Stone, IAEA, INDC(NDS)-0833, 2021). A site's number counts its element's sites in the structure's order.", "Spin–orbit coupling is left out, which can move the gradients at and beside Np and Te. In our tests it moved some heavy elements' by next to nothing, and Bi's in Bi₂Se₃ by over half.", "We haven't compared a gradient at Ac with measurement, so the known error doesn't cover it.", "The gradients are those of the magnetic state, whose order, uneven filling of the orbitals or slight distortion can give a site a gradient or an asymmetry that the structure's symmetry forbids. Where it makes a site's atoms differ, the largest is given. An NQR line leaves out the hyperfine field of that order, which would split it.", "The remaining notes are on the crystal's structure and ground state.", "A partly filled 5f shell has several states in r²SCAN, and a calculation can end in one that is up to 0.1 eV per atom above the lowest, with another gap and another ranking of the magnetic orders.", "The ground state's moments on neptunium are the spins alone, without the orbital moments that spin–orbit coupling brings. The real moments on neptunium, and their order, may be quite different, or they may vanish.", "With moments on an open 5f shell, the gap in r²SCAN+rVV10 was typically one to two thirds of HSE06's in our tests, both without spin–orbit coupling, which may narrow them.", "With spin–orbit coupling a gap in r²SCAN+rVV10 is usually too narrow, so it needn't be nearer the real one than the gap without.", "r²SCAN+rVV10 can choose the wrong magnetic order, or give one to a crystal that really has none."], "caution": "Some of these results are doubtful; see the notes after them.", "values": {"sites": {"Cs1": {"Vzz_1e21_V_per_m2": -7.64, "asymmetry": 0.02, "Vzz_axis": "at 42° to its shortest bond (to Te)", "isotope": "133Cs", "quadrupole_coupling_size_MHz": 0.633, "highest_NQR_line_MHz": 0.136}, "Cs2": {"Vzz_1e21_V_per_m2": -7.36, "asymmetry": 0.01, "Vzz_axis": "at 42° to its shortest bond (to Te)", "isotope": "133Cs", "quadrupole_coupling_size_MHz": 0.611, "highest_NQR_line_MHz": 0.131}, "Ac": {"Vzz_1e21_V_per_m2": 6.25, "asymmetry": 0.12}, "Np": {"Vzz_1e21_V_per_m2": null}, "Te1": {"Vzz_1e21_V_per_m2": 2.2, "asymmetry": 0.12}, "Te2": {"Vzz_1e21_V_per_m2": 1.72, "asymmetry": 0.28}}}, "structure": {"cell": {"a": 8.305, "b": 14.356, "c": 9.294, "beta": 107.25}, "sites": [["Cs", "2a", 0, 0, 0], ["Cs", "4g", 0, 0.3298, 0], ["Ac", "4h", 0, 0.1661, 0.5], ["Np", "2d", 0, 0.5, 0.5], ["Te", "4i", 0.2462, 0, 0.7026], ["Te", "8j", 0.228, 0.3395, 0.7011]], "relaxed_in": "r²SCAN+rVV10", "starting_structure": "a calculated one from the Alexandria database"}, "ground_state": {"method": "r²SCAN+rVV10", "program": "dft", "energy_above_hull_meV_per_atom": 0, "magnetic_order": "ferromagnetic", "kind_of_order_is_decided_in_this_method": false}, "notes_on_the_results": {"notes": ["In 10²¹ V/m², Vzz comes out as +3.83 (asymmetry 0.83) at Np. That isn't given as a value, since the f shell may be partly filled, and this calculation can't be relied on for which of its orbitals are filled.", "Where the asymmetry is near 1, Vzz's sign and axis say little.", "The remaining notes are on the crystal's structure and ground state.", "The magnetic order is undecided, since the lowest states are too close to rank with confidence. The spins lie 8.3 Å or more apart and hardly couple, so they would be paramagnetic at all but the lowest temperatures.", "The gap depends on the order: in r²SCAN+rVV10 and on the same k-points, another state, with opposed spins and no net moment, has a gap that is 0.12 eV wider."]}, "run_times": {"this_property": ["r²SCAN+rVV10 single point with electric field gradients (12 atoms, 96 k-points, spin-polarised): 2.7 min on 16 vCPUs (Intel Xeon)."]}}